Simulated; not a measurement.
{"formula": "Sr3P6O6N8", "space_group": "P-3", "property": "Raman spectrum", "method": {"name": "harmonic modes at Γ, from force constants, Born charges and Raman tensors by perturbation theory in r²SCAN, with Placzek's formula for a powder's areas at 532 nm and 300 K, off resonance", "program": "The DFT code, with our own scripts for the modes, their symmetries and their areas", "known_error": "In our tests on 40 insulators, half of 110 measured Raman lines were met within 1.4%, and nine in ten within 7%; the line of largest area was the one that is measured strongest in 8 of 10 crystals (whose spectra we took from memory), and no efficiency was set against a measured one."}, "notes": ["Strongest means of largest area. Widths aren't calculated, and a narrow line may stand taller.", "Only a few kinds of bond are examined in naming a mode's motion, so it may also stretch others.", "The remaining notes are on the crystal's structure and ground state.", "The gap in r²SCAN is typically 20 to 30% too narrow, by our tests."], "structure": {"cell": {"a": 7.312, "c": 6.031}, "sites": [["Sr", "1a", 0, 0, 0], ["Sr", "2d", "1/3", "2/3", 0.1158], ["P", "6g", 0.176, 0.3982, 0.6104], ["O", "6g", 0.0739, 0.3641, 0.8387], ["N", "2d", "1/3", "2/3", 0.58], ["N", "6g", 0.0275, 0.3302, 0.3942]], "relaxed_in": "r²SCAN", "starting_structure": "a measured one from the Crystallography Open Database"}, "values": {"lines_allowed_by_symmetry": 22, "strongest_line_cm-1": 644, "strongest_line_percent_of_area": 33, "strongest_line_efficiency_1e-9_per_cm_per_sr": 86, "total_efficiency_1e-9_per_cm_per_sr": 260, "lines": [{"frequency_cm-1": 101, "symmetry": "Eg", "area_percent_of_strongest": 5, "kinetic_energy_and_motion": "Sr 99%"}, {"frequency_cm-1": 130, "symmetry": "Ag", "area_percent_of_strongest": "<1", "kinetic_energy_and_motion": "Sr 93%"}, {"frequency_cm-1": 187, "symmetry": "Ag", "area_percent_of_strongest": 7, "kinetic_energy_and_motion": "P 40%, O 38%, N 16%"}, {"frequency_cm-1": 191, "symmetry": "Eg", "area_percent_of_strongest": 8, "kinetic_energy_and_motion": "O 44%, P 29%, N 26%"}, {"frequency_cm-1": 227, "symmetry": "Eg", "area_percent_of_strongest": 3, "kinetic_energy_and_motion": "N 45%, P 36%, O 19%"}, {"frequency_cm-1": 235, "symmetry": "Ag", "area_percent_of_strongest": 12, "kinetic_energy_and_motion": "O 51%, N 35%"}, {"frequency_cm-1": 299, "symmetry": "Ag", "area_percent_of_strongest": 5, "kinetic_energy_and_motion": "O 44%, N 30%, P 25%"}, {"frequency_cm-1": 326, "symmetry": "Eg", "area_percent_of_strongest": 38, "kinetic_energy_and_motion": "O 65%, N 24%"}, {"frequency_cm-1": 372, "symmetry": "Eg", "area_percent_of_strongest": 5, "kinetic_energy_and_motion": "O 57%, P 24%, N 19%"}, {"frequency_cm-1": 391, "symmetry": "Ag", "area_percent_of_strongest": 38, "kinetic_energy_and_motion": "N 38%, O 33%, P 28%"}, {"frequency_cm-1": 459, "symmetry": "Ag", "area_percent_of_strongest": 3, "kinetic_energy_and_motion": "N 39%, O 38%, P 22%"}, {"frequency_cm-1": 467, "symmetry": "Eg", "area_percent_of_strongest": 9, "kinetic_energy_and_motion": "P 56%, O 24%, N 20%"}, {"frequency_cm-1": 542, "symmetry": "Eg", "area_percent_of_strongest": 2, "kinetic_energy_and_motion": "N 50%, P 31%, O 19%"}, {"frequency_cm-1": 586, "symmetry": "Ag", "area_percent_of_strongest": 3, "kinetic_energy_and_motion": "N 61%, P 22%, O 17%"}, {"frequency_cm-1": 644, "symmetry": "Ag", "area_percent_of_strongest": 100, "kinetic_energy_and_motion": "N 80%"}, {"frequency_cm-1": 765, "symmetry": "Ag", "area_percent_of_strongest": 29, "kinetic_energy_and_motion": "P 74%, N 18%"}, {"frequency_cm-1": 800, "symmetry": "Eg", "area_percent_of_strongest": 2, "kinetic_energy_and_motion": "N 58%, P 35%; stretches P–N"}, {"frequency_cm-1": 931, "symmetry": "Eg", "area_percent_of_strongest": "<1", "kinetic_energy_and_motion": "N 71%, P 21%; stretches P–N"}, {"frequency_cm-1": 1052, "symmetry": "Eg", "area_percent_of_strongest": 1, "kinetic_energy_and_motion": "O 55%, P 39%; stretches P–O"}, {"frequency_cm-1": 1098, "symmetry": "Ag", "area_percent_of_strongest": 24, "kinetic_energy_and_motion": "O 60%, P 40%; stretches P–O"}, {"frequency_cm-1": 1134, "symmetry": "Ag", "area_percent_of_strongest": "<1", "kinetic_energy_and_motion": "N 80%, P 19%; stretches P–N"}, {"frequency_cm-1": 1195, "symmetry": "Eg", "area_percent_of_strongest": 3, "kinetic_energy_and_motion": "N 81%, P 18%; stretches P–N"}], "optical_modes_by_where_symmetry_allows_them": {"Raman": "11Ag + 11Eg", "infrared": "11Au + 11Eu"}, "mean_electronic_permittivity": 3.48}, "ground_state": {"method": "r²SCAN", "program": "dft", "energy_above_hull_meV_per_atom": 0, "magnetic_order": "none"}, "notes_on_the_results": {"notes": ["In the vibration at 644 cm⁻¹, with the largest move of an atom taken as 0.1 Å, the first-order changes of length include +0.02 to +0.04 Å for P–N (1.60 to 1.72 Å long, and changing most at 1.61), −0.02 to 0.00 Å for Sr–O (2.62 to 2.89 Å long, and changing most at 2.66) and −0.09 to +0.03 Å for Sr–N (2.80 to 3.32 Å long, and changing most at 2.89).", "For the three strongest lines, the sites with at least 15% of the kinetic energy are: N2 (78%) in the Ag line at 644 cm⁻¹; O (33%), N2 (33%) and P (28%) in the Ag line at 391 cm⁻¹; O (65%) and N2 (24%) in the Eg line at 326 cm⁻¹. An element's sites are numbered in the structure's order.", "A separate calculation of its harmonic spectrum, by frozen waves, found no imaginary mode at its own wavevectors."]}, "run_times": {"this_property": ["r²SCAN DFPT Γ-point phonons, permittivity and Born charges with their ground state (23 atoms, 4×4×4 k-mesh, further k-points of its own for the field's response): 53 s on 16 vCPUs (AMD EPYC).", "r²SCAN DFPT Raman tensors and χ⁽²⁾ with their ground state (23 atoms, 3×3×3 k-mesh, further k-points of its own for the field's response): 65 s on 16 vCPUs (AMD EPYC).", "Together these used 31 vCPU-minutes."]}}